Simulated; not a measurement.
{"formula": "LaMg4Zn2", "space_group": "Cmmm", "property": "electric field gradients and quadrupole couplings", "method": {"name": "r²SCAN", "program": "dft", "known_error": "In our tests on 74 crystals, 83 quadrupole couplings of various elements lay typically 10% from the measured ones, and within 25% four times in five, though small ones can be far off."}, "notes": ["The gradients are for atoms at rest. Vzz is the tensor's principal value of largest size. A coupling is the size of eQVzz/h, for the isotope's tabulated quadrupole moment Q (Stone, IAEA, INDC(NDS)-0833, 2021). A site's number counts its element's sites in the structure's order."], "caution": "Some of these results are doubtful; see the notes after them.", "values": {"sites": {"La": {"Vzz_1e21_V_per_m2": 8.85, "asymmetry": 0.05, "Vzz_axis": "along b", "isotope": "139La", "quadrupole_coupling_size_MHz": 44.1, "highest_NQR_line_MHz": 9.44}, "Mg1": {"Vzz_1e21_V_per_m2": 0.63, "asymmetry": 0.66, "isotope": "25Mg", "quadrupole_coupling_size_MHz": 3.02, "highest_NQR_line_MHz": 0.845}, "Mg2": {"Vzz_1e21_V_per_m2": -0.39, "asymmetry": 0.82, "isotope": "25Mg", "quadrupole_coupling_size_MHz": 1.86, "highest_NQR_line_MHz": 0.508}, "Zn": {"Vzz_1e21_V_per_m2": -1.3, "asymmetry": 0.57, "isotope": "67Zn", "quadrupole_coupling_size_MHz": 3.83, "highest_NQR_line_MHz": 1.09}}}, "structure": {"cell": {"a": 4.439, "b": 15.764, "c": 4.549}, "sites": [["La", "2a", 0, 0, 0], ["Mg", "4i", 0, 0.3211, 0], ["Mg", "4j", 0, 0.1792, 0.5], ["Zn", "4j", 0, 0.423, 0.5]], "relaxed_in": "r²SCAN", "starting_structure": "a calculated one from the Alexandria database"}, "ground_state": {"method": "r²SCAN", "program": "dft", "energy_above_hull_meV_per_atom": 3, "magnetic_order": "none"}, "notes_on_the_results": {"notes": ["At Mg1, Mg2 and Zn, a coarser mesh of k-points may change the gradient by up to a quarter, or by 0.04 × 10²¹ V/m² where it is small.", "Where the asymmetry is near 1, Vzz's sign and axis say little."]}, "run_times": {"this_property": ["r²SCAN single point with electric field gradients, 2 runs (7 atoms): 10 s (1,120 k-points) and 18 s (2,688 k-points) on 16 vCPUs (AMD EPYC)."]}}